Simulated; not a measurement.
{"formula": "Na4Zr2Ge3O12", "space_group": "R-3c", "property": "dielectric response", "method": {"name": "r²SCAN perturbation theory, at 0 K", "program": "dft", "known_error": "In our tests against measurements, in r²SCAN, electronic permittivities under 5, in transition metals' compounds, were typically 10% off (4 crystals), and static ones under 20 were 4% off (85, mostly measured at room temperature)."}, "notes": ["The indices and the reflectance, at normal incidence, hold well below the gap and above the vibrations, and the polarisability is by Clausius and Mossotti's relation. A single permittivity is a mean over directions, and the single index and the reflectance follow from the mean electronic permittivity. The principal indices are listed lowest first, and the birefringence is their spread.", "Tensors have x along a and y in the plane of a and b, and a Born tensor is that of the atom at its site's listed position, with a row for each direction of the field. An element's sites are numbered in the structure's order.", "The listed frequencies are harmonic, at Γ and transverse, with each degenerate set given once. Stability away from Γ wasn't calculated.", "The remaining notes are on the crystal's structure and ground state.", "The gap in r²SCAN is typically 20 to 30% too narrow, by our tests."], "caution": "Some of these results are doubtful; see the notes after them.", "structure": {"cell": {"a": 9.502, "c": 22.302}, "sites": [["Na", "6b", 0, 0, 0], ["Na", "18e", 0.3794, 0, 0.25], ["Zr", "12c", 0, 0, 0.1438], ["Ge", "18e", 0.7044, 0, 0.25], ["O", "36f", 0.0141, 0.1962, 0.6864], ["O", "36f", 0.0182, 0.1784, 0.4192]], "relaxed_in": "r²SCAN", "starting_structure": "a calculated one from the Materials Project"}, "values": {"static_permittivity": 12.9, "electronic_permittivity": 3.12, "ionic_permittivity": 9.78, "refractive_index": 1.77, "principal_refractive_indices": [1.734, 1.783, 1.783], "birefringence": 0.049, "reflectance_below_the_gap": 0.077, "electronic_polarisability_Å3_per_formula_unit": 28.7, "static_permittivity_tensor": [[13.4, 0, 0], [0, 13.4, 0], [0, 0, 11.8]], "electronic_permittivity_tensor": [[3.18, 0, 0], [0, 3.18, 0], [0, 0, 3.01]], "born_charges_e": [{"site": "Na1", "mean": 1.12, "tensor": [[1.02, -0.04, 0], [0.04, 1.02, 0], [0, 0, 1.33]]}, {"site": "Na2", "mean": 1.12, "tensor": [[1.16, 0, 0], [0, 1.13, -0.15], [0, -0.2, 1.07]]}, {"site": "Zr", "mean": 5.4, "tensor": [[5.61, -0.02, 0], [0.02, 5.61, 0], [0, 0, 4.99]]}, {"site": "Ge", "mean": 3.48, "tensor": [[3.81, 0, 0], [0, 3.38, -0.01], [0, -0.64, 3.23]]}, {"site": "O1", "mean": -2.13, "tensor": [[-1.64, 0.68, 0.53], [0.72, -2.51, -0.97], [0.55, -1.09, -2.23]]}, {"site": "O2", "mean": -2.16, "tensor": [[-1.68, 0.62, 0.3], [0.72, -3.0, -0.73], [0.42, -0.79, -1.8]]}], "infrared_active_frequencies_cm-1": [55, 63, 75, 122, 125, 133, 149, 153, 154, 167, 167, 193, 203, 213, 240, 250, 267, 287, 294, 311, 325, 343, 346, 388, 414, 479, 729, 745, 750, 775, 869, 919], "permittivity_that_each_adds": [0.1, 0.16, 0.9, 0.09, 0.22, 0.05, 1.71, 0.01, 0.0, 0.1, 1.37, 0.4, 0.37, 0.0, 0.03, 0.05, 0.0, 1.92, 0.56, 0.02, 0.29, 0.02, 0.03, 0.01, 0.45, 0.0, 0.53, 0.08, 0.18, 0.06, 0.04, 0.03], "other_optical_frequencies_cm-1": [18, 36, 75, 82, 108, 118, 121, 124, 125, 127, 135, 139, 140, 164, 164, 166, 168, 169, 199, 213, 229, 241, 243, 266, 282, 294, 314, 325, 334, 342, 345, 350, 365, 371, 375, 395, 404, 430, 444, 505, 724, 751, 764, 778, 779, 852, 870, 902, 912, 929], "highest_polar_longitudinal_frequency_cm-1": 950}, "ground_state": {"method": "r²SCAN", "program": "dft", "energy_above_hull_meV_per_atom": 14, "magnetic_order": "none"}, "notes_on_the_results": {"notes": ["Of the 9.78 that the ions add to the mean permittivity, 1.92 comes from the vibration at 287 cm⁻¹ (kinetic energy 61% O, 21% Zr and 12% Ge), 1.71 from that at 149 cm⁻¹ (50% Na and 41% O) and 1.37 from that at 167 cm⁻¹ (73% Na and 18% O). The lowest vibration that adds 0.1 or more is at 63 cm⁻¹ (94% Na), and adds 0.16. The polar vibrations' mean frequency, weighted by what each adds and taken over inverse squares, is 153 cm⁻¹. That leaves out those under 63 cm⁻¹, which together add only 0.10.", "The lowest optical vibration's kinetic energy is 97% O, and the highest one's 91% O.", "The lowest frequency is too near zero to tell whether the crystal would distort, since for such a vibration a real one under 20 cm⁻¹ can't be told from an imaginary one.", "The structure's symmetry forbids piezoelectricity.", "The remaining notes are on the crystal's structure and ground state.", "The crystal's relaxation began in space group R-3 with 42 atoms in the primitive cell, and ended within 0.03 Å of the higher symmetry of space group R-3c."]}, "run_times": {"this_property": ["r²SCAN DFPT Γ-point phonons, permittivity and Born charges with their ground state (42 atoms, 16 k-points, further k-points of its own for the field's response): 2.9 min on 16 vCPUs (Intel Xeon)."]}}